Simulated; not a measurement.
{"material": "amorphous Fe₆₇B₁₉Nb₇Ti₇", "nominal_atomic_percent": {"B": 19.0, "Fe": 67.0, "Nb": 7.0, "Ti": 7.0}, "how_its_cells_were_made": "The learned potential PET-OMat-S 1.0 cooled 4 melts of about 100 atoms (starting temperature 2400 to 2700 K) at 66 to 74 K/ps, with its pressure corrected to DFT's, to 45% of their starting temperature, and then to 300 K in a few ps. VASP, in r²SCAN at one k-point, with collinear spin from a ferromagnetic start, then relaxed each glass's atoms and volume at 0 K. So fast a quench leaves more disorder than a real glass has, and the composition may really crystallise or unmix.", "cell": "Number 1 of 4. One cell's values scatter about the glass's.", "atoms_in_the_cell": {"B": 19, "Fe": 67, "Nb": 7, "Ti": 7}, "structure": {"method": "A learned potential's quench, relaxed in r²SCAN by VASP.", "cubic_cell_side_angstrom": 10.419, "positions_angstrom": {"B": [[4.97, 1.46, 6.82], [6.79, 3.28, 4.71], [1.6, 8.01, 9.64], [3.02, 5.1, 2.56], [7.92, 0.31, 3.76], [7.97, 0.71, 6.22], [2.3, 4.67, 5.38], [6.88, 7.34, 4.64], [4.86, 5.73, 6.34], [3.86, 7.77, 1.59], [0.12, 9.02, 6.66], [7.76, 3.49, 1.47], [3.45, 8.64, 6.21], [9.9, 2.55, 8.77], [8.59, 7.93, 8.86], [2.59, 0.32, 3.69], [5.08, 8.96, 6.77], [6.89, 6.45, 0.75], [0.88, 2.56, 1.06]], "Fe": [[8.0, 3.5, 8.56], [8.58, 9.39, 7.25], [8.72, 7.51, 5.73], [0.44, 5.37, 6.17], [9.61, 2.6, 6.7], [6.42, 5.41, 5.04], [10.22, 9.26, 9.0], [10.12, 7.13, 7.6], [6.32, 0.04, 7.33], [6.12, 10.09, 2.92], [0.22, 7.28, 2.36], [6.93, 2.5, 6.73], [6.97, 1.95, 2.69], [10.24, 1.11, 10.23], [8.14, 4.06, 3.38], [8.19, 5.89, 9.04], [2.37, 6.1, 0.83], [3.86, 5.61, 4.38], [9.34, 5.95, 3.98], [8.52, 2.08, 4.74], [3.45, 2.32, 7.98], [4.36, 9.87, 4.63], [9.5, 10.13, 5.1], [7.51, 9.67, 9.56], [1.81, 9.66, 5.47], [5.9, 6.81, 9.48], [9.49, 3.65, 0.15], [6.07, 1.23, 4.91], [3.15, 4.84, 7.27], [8.47, 1.09, 8.32], [6.78, 4.53, 10.38], [0.68, 9.75, 3.17], [3.66, 10.36, 7.4], [0.76, 1.37, 4.69], [4.82, 5.97, 1.37], [5.96, 8.41, 0.98], [6.87, 9.34, 5.25], [10.22, 9.46, 1.0], [3.07, 3.53, 1.31], [8.63, 5.5, 1.45], [1.87, 0.93, 1.72], [3.72, 1.61, 0.02], [1.87, 6.15, 8.68], [5.78, 0.49, 0.67], [3.82, 9.83, 1.81], [4.92, 7.48, 5.43], [4.22, 7.15, 7.77], [10.21, 4.66, 8.35], [10.39, 3.69, 4.49], [6.01, 4.81, 7.83], [8.05, 10.36, 1.47], [6.86, 6.23, 2.76], [4.35, 1.53, 2.83], [5.46, 2.9, 0.89], [0.36, 7.82, 4.83], [5.31, 7.89, 3.22], [1.68, 3.04, 6.4], [3.63, 7.68, 9.99], [1.94, 8.62, 7.74], [1.87, 8.5, 1.19], [5.79, 1.94, 8.91], [1.47, 5.77, 3.91], [7.76, 1.91, 0.14], [5.01, 9.41, 9.15], [2.35, 6.83, 6.09], [8.33, 7.85, 0.51], [3.17, 1.32, 5.51]], "Nb": [[8.43, 8.44, 3.15], [0.82, 0.82, 7.45], [1.6, 3.28, 9.42], [2.74, 7.98, 3.64], [4.13, 4.69, 9.62], [4.57, 3.45, 5.68], [0.57, 4.59, 2.0]], "Ti": [[10.34, 6.59, 10.29], [2.4, 2.99, 3.64], [9.67, 1.77, 2.5], [5.35, 4.08, 2.98], [2.19, 10.27, 9.81], [8.39, 4.79, 6.27], [6.82, 7.42, 7.22]]}}, "density": {"method": "The volume that VASP's r²SCAN gave after the learned potential's quench.", "known_error": "Against 31 measured amorphous metals it was 3% high on average, and its root-mean-square error in a change was 9%.", "g_per_cm3": 7.24}}